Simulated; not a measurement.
{"formula": "CsBiZnSe3", "space_group": "P2_1/m", "property": "electric field gradients and quadrupole couplings", "method": {"name": "r²SCAN+rVV10", "program": "dft", "known_error": "In our tests on 74 crystals, 83 quadrupole couplings of various elements lay typically 10% from the measured ones, and within 25% four times in five, though small ones can be far off."}, "notes": ["The gradients are for atoms at rest. Vzz is the tensor's principal value of largest size. A coupling is the size of eQVzz/h, for the isotope's tabulated quadrupole moment Q (Stone, IAEA, INDC(NDS)-0833, 2021, and for Bi arXiv:2503.19488). A site's number counts its element's sites in the structure's order. The gradients are calculated with harder PAW data than usual, which can change the gradients at elements other than Bi by about a tenth.", "Spin–orbit coupling is left out, which can move the gradients at and beside Bi. In our tests it moved some heavy elements' by next to nothing, and Bi's in Bi₂Se₃ by over half.", "The remaining notes are on the crystal's structure and ground state.", "Without spin–orbit coupling, the gap in r²SCAN+rVV10 of a compound of Pb, Bi or Po can be far wider than the real one, as it is in PbTe and Bi₂Te₃.", "With spin–orbit coupling a gap in r²SCAN+rVV10 is usually too narrow, so it needn't be nearer the real one than the gap without."], "caution": "Some of these results are doubtful; see the notes after them.", "structure": {"cell": {"a": 9.798, "b": 4.187, "c": 10.028, "beta": 109.46}, "sites": [["Cs", "2e", 0.2043, 0.25, 0.2455], ["Bi", "2e", 0.6658, 0.25, 0.1297], ["Zn", "2e", 0.0827, 0.25, 0.6117], ["Se", "2e", 0.123, 0.25, 0.8652], ["Se", "2e", 0.5356, 0.25, 0.8385], ["Se", "2e", 0.8183, 0.25, 0.4637]], "relaxed_in": "r²SCAN+rVV10", "starting_structure": "a calculated one from the Alexandria database"}, "values": {"sites": {"Cs": {"Vzz_1e21_V_per_m2": -5.27, "asymmetry": 0.92, "isotope": "133Cs", "quadrupole_coupling_size_MHz": 0.437, "highest_NQR_line_MHz": 0.085}, "Bi": {"Vzz_1e21_V_per_m2": -7.11, "asymmetry": 0.32, "Vzz_axis": "towards a neighbouring Se", "isotope": "209Bi", "quadrupole_coupling_size_MHz": 72.5, "highest_NQR_line_MHz": 12.0}, "Zn": {"Vzz_1e21_V_per_m2": -2.13, "asymmetry": 0.58, "isotope": "67Zn", "quadrupole_coupling_size_MHz": 6.27, "highest_NQR_line_MHz": 1.78}, "Se1": {"Vzz_1e21_V_per_m2": -1.37, "asymmetry": 0.55}, "Se2": {"Vzz_1e21_V_per_m2": 11.1, "asymmetry": 0.08}, "Se3": {"Vzz_1e21_V_per_m2": -8.0, "asymmetry": 0.56}}}, "ground_state": {"method": "r²SCAN+rVV10", "program": "dft", "energy_above_hull_meV_per_atom": 21, "magnetic_order": "none"}, "notes_on_the_results": {"notes": ["By Löwdin's projections, Bi's p orbital along the axis of Vzz holds 0.76 electrons, and the two across it 0.76 each on average. These counts move charge from anions to cations, so they compare only between sites with like neighbours, and to about 0.03 electron. In our tests an imbalance of under 0.2 electron followed the gradient poorly.", "Where the asymmetry is near 1, Vzz's sign and axis say little."]}, "run_times": {"this_property": ["r²SCAN+rVV10 single point with electric field gradients (12 atoms, 100 k-points, 800 eV cutoff): 61 s on 16 vCPUs (Intel Xeon).", "r²SCAN+rVV10 single point (12 atoms, 100 k-points): 22 s on 16 vCPUs (Intel Xeon).", "Together these used 22 vCPU-minutes."]}}